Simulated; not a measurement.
{"formula": "Ta2Pt3Se8", "space_group": "Pbam", "property": "point defect", "of": {"defect": "interstitial Pt"}, "method": {"name": "HSE06 supercell at one k-point, with the atoms held where r²SCAN left them after a search in PBEsol, and corrected for its size", "program": "VASP 6.6.1, with our DFT code for the band gap and the permittivities, our DFT code for the step to the valence-band top, and pydefect 0.10.1 for the correction", "known_error": "This sort of defect wasn't checked systematically, but donors' levels deeper than 0.1 eV were 0.3 eV from measured ones on average, and anion vacancies' 0.5 eV. Any check of this hybrid's levels against measurement, here or in the notes, used r²SCAN's step from the supercell's highest filled level to the valence-band top. None was repeated with the hybrid's own step, which is used here. That step is calculated in our DFT code, and is taken to be the same in VASP."}, "notes": ["Charges from +4 to −2 were calculated, in a supercell of 78 atoms whose images lie 10.8 Å apart. There, at one mean-value k-point, away from Γ, VASP relaxed 17 defect structures with PBEsol, and then, with r²SCAN, the best at each charge that the defect held. A relaxation stops, often at its first step in the second functional, once it is predicted to gain under 4 meV more in the first or 8 meV in the second, and that gain is counted. One that runs out of steps may have up to 50 meV left. The size correction (after Kumagai and Oba) uses a static permittivity of 11.7 to 18.6 by axis.", "Each charge's spin was chosen at a k-point that splits degenerate levels, and in PBEsol unless another came close there, so a higher one may be the true one. Only its likeliest places were calculated, so a lower one may have been missed. Only the nearest neighbours are listed, so longer bonds may be left out."], "caution": "Some of these results are doubtful; see the notes after them.", "structure": {"cell": {"a": 11.07, "b": 15.297, "c": 3.587}, "sites": [["Pt", "2a", 0, 0, 0], ["Pt", "4g", 0.1441, 0.2778, 0], ["Ta", "4h", 0.2006, 0.8749, 0.5], ["Se", "4g", 0.0308, 0.8418, 0], ["Se", "4g", 0.2216, 0.9996, 0], ["Se", "4h", 0.0667, 0.3747, 0.5], ["Se", "4h", 0.2347, 0.7085, 0.5]], "relaxed_in": "r²SCAN", "starting_structure": "a calculated one from the Materials Project"}, "values": {"host_band_gap_eV": 1.17, "stable_charges": [1, 0], "further_charges_may_be_stable": true, "transition_levels": [{"charges": "+1/0", "above_valence_band_eV": 0.54, "below_conduction_band_eV": 0.62}]}, "ground_state": {"method": "r²SCAN", "program": "our DFT code", "energy_above_hull_meV_per_atom": 0, "magnetic_order": "none"}, "notes_on_the_results": {"notes": ["VASP then ran HSE06 on four of the defect's structures and on the perfect cell, with the atoms held. Those are the states that were stable in r²SCAN or might become so, with any other spin that lay lowest in PBEsol but that neither of the two could hold, and the hybrid hasn't tested any other charge. The valence-band top is the perfect cell's highest level, moved by HSE06's own step from its k-point to the true top, and the gap of 1.2 eV is HSE06's by our DFT code. These values leave out spin–orbit coupling, which narrows the ground state's gap by 0.05 eV. The step from the perfect cell's highest filled level to the valence-band top is 0.12 eV, by two HSE06 runs in our DFT code on r²SCAN's structures: the perfect supercell at its one k-point, and the crystal's own cell on a k-mesh. Having only one k-point shifts that level, usually downwards through the exact exchange, and counting the step from it cancels that error.", "A charge of +2 isn't counted, since its last carriers may belong to the host, and stay near the defect only in so small a cell. But it may be a real state of the defect.", "As the Fermi level rises through the gap, the defect's charge seems to go from +2 to +1, then 0. (+2/+1) isn't settled, and came out 0.07 eV above the valence-band top and 1.09 eV below the conduction-band bottom. (+1/0) lies 0.54 eV above the valence-band top and 0.62 eV below the conduction-band bottom. No negative state was found to be stable in the gap (though the crossing (0/−1) lies only 0.26 eV inside the conduction band).", "At a charge of +2, it has 5 Se at 2.47 to 3.01 Å and 1 Pt at 2.80 Å. At a charge of +1, with one unpaired electron and 49% of the atoms' spin on one Pt, it has 5 Se at 2.49 to 2.84 Å and 1 Pt at 2.91 Å. At a charge of 0, it has 5 Se at 2.46 to 2.90 Å and 1 Pt at 2.94 Å.", "Where Pt has a partly filled d or f shell, its levels are less sure, since its structures and spins come from semilocal functionals, and a hybrid too can misplace such a shell. This method has missed carriers that trap themselves on low-spin Co in its oxides, so it may miss one on Pt here, and a level near a band edge may in truth be deeper. That near the valence-band top, and at so high a charge, (+2/+1) may not lie in the gap at all, given the error of the correction for the cell's size. At a charge of −2, besides the usual starting structures, one of the structures began with this Pt in the void that it takes at a charge of 0, and one in another void that was used for the positive charges. No such starting structure gave a lower state that holds its charge.", "The remaining notes are on the crystal's structure and ground state.", "At its size, the gap in r²SCAN is typically 20 to 40% too narrow, by our tests, and can be under half the real one."]}, "run_times": {"this_property": ["Our DFT code, r²SCAN single point (26 atoms, 20 k-points): 24 s on 4 vCPUs (AMD EPYC).", "Our DFT code, HSE06 single point with band energies (26 atoms, 24 k-points, bands at 2 k-points): 5.2 min on 32 vCPUs (AMD EPYC).", "Our DFT code, HSE06 single point (26 atoms, 24 k-points): 4.2 min on 32 vCPUs (AMD EPYC).", "Our DFT code, r²SCAN single point with band energies (26 atoms, 32 k-points, bands at 4 k-points): 42 s on 4 vCPUs (AMD EPYC).", "Our DFT code, r²SCAN DFPT Γ-point phonons, permittivity and Born charges with their ground state (26 atoms, 40 k-points, further k-points of its own for the field's response): 15 s on one H100 GPU.", "pydefect, finite-size charge corrections, 21 runs: 2 to 3 s each on 4 vCPUs, summing to 46 s.", "Our DFT code, HSE06 single point of the perfect supercell for the step to the valence-band top (78 atoms, 1 k-point): 1.7 min on 16 vCPUs (Intel Xeon).", "Our DFT code, HSE06 single point with band edges for the step to the valence-band top (26 atoms, 42 k-points): 2.8 min on 16 vCPUs (Intel Xeon).", "Its runs, timed or not, include those on the perfect crystal, and the semilocal search for the defect's structures."]}}